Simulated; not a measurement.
{"compound": "Zn(C11H22N2PS2)2", "formula": "C22H44N4P2S4Zn", "g_per_mol": 620.2, "ligands_with_charges_guessed_from_their_bond_lengths": {"C11H22N2PS2": "CC(C)P([S-])(=NC(=S)N1CCCC1)C(C)C, bound by 2 S"}, "crystal": "The start is a measured structure (at 293 K, Rojas-Montoya et al., 2014, doi:10.1039/C4NJ00482E; COD 7054286). Some of its sites were disordered, and only one of each was kept. As it's used here, it's in P2_1/c and is made of molecules, with 4 C22H44N4P2S4Zn in a primitive cell.", "method": "Plane-wave PAW DFT in VASP 6.6.1, at 520 eV, without spin–orbit coupling. rev-vdW-DF2 relaxed the crystal, with its cell and in its starting symmetry unless a mode at Γ proved clearly unstable, and the free molecule. r²SCAN-D4, r²SCAN+rVV10 and, in all but the dearest crystals, PBE0-D4 are single points on those structures. The compound is taken to stay this crystal and to evaporate whole: melting, other crystal forms, the loss of a ligand and decomposition weren't calculated, so a value doesn't show that it can be sublimed. Each molecule is in a cube that keeps it over 9 Å from its images, with a dipole correction. The crystal's k-mesh is 1×1×2 for its energies, in a primitive cell of 14.7×15.2×13.7 Å, and repeats over at least 10.5 Å for its relaxation. PBE0's exact exchange is cut off at 7 Å in both phases. No larger or smaller molecule was tried in the vapour. Its vibrations weren't calculated, so it has no vapour pressure, and the crystal's stability is untested.", "known_errors": ["In a check against measurements, rev-vdW-DF2 met our marks for enthalpies and temperatures, but missed our mark for changes between like compounds. They're mostly halides, carbonyls, cyclopentadienyls and β-diketonates, with no amide or alkoxide. Some vibrations, single points and gases' shapes were redone after its first scores.", "On 69 measured crystals the enthalpy's mean error was 13% in rev-vdW-DF2, 13% in r²SCAN-D4, 19% in r²SCAN+rVV10 and 11% in PBE0-D4, with biases of +8%, +3%, +17% and +3%. Part of that is the measurements', as two of one compound differ by 13% on average, in the 39 that have several. In rev-vdW-DF2 the change between 92 like pairs was off by 14 kJ/mol (81% of its mean size), with the right sign in 40 of the 53 changes of 10 kJ/mol or more.", "On 29, the kelvins at which a measured pressure is reached were off by 8%, 12%, 8% and 12%, in that order of methods, and the pressures by a mean 1.0, 1.6, 1.0 and 1.7 powers of ten. For the 16 metal-organics, hypothetical packings included, log10 of the calculated pressure over the measured one averaged +1.2, +1.9, +0.1 and +2.4, and 9 M(acac)3's entropies of sublimation were 12 to 20% too high, which r²SCAN+rVV10's high enthalpies offset.", "Hypothetical packings were off by 24% in 25 enthalpies and 15% in 6 temperatures, in rev-vdW-DF2. The worst temperature, ZrBr4's, was off by -44%.", "A second DFT program, our DFT code, repeated 44 early crystals' static energies on the same structures. It differed by a mean 1.5% in r²SCAN+rVV10, but was always lower in rev-vdW-DF2: by 4 to 7% for compounds with carbon, and by up to 18% for halides.", "In small crystals, 680 eV (six tested) or finer grids (five) moved the static energies by 0.6% at most. Another 3 Å on the least vacuum and the mesh's least repeat (eleven) moved them by up to 0.3%, or 2% in SbI3. A larger cell for the vibrations moved six crystals' entropies by up to 1.6%, and their lowest optical modes by up to 7%, but in 39 whose first cell had forces of over 0.04 eV/Å it moved the entropy by up to 6%, and in 17 of those a low mode by 10 to 58%. ", "For a random 30 early molecules of over 35 atoms, a longer search of the gas's shapes, from another seed, gained at most 0.6 kJ/mol (0.3% of the static energy). "], "spin": {"net_unpaired_electrons": "0", "about": "No other spin of the crystal's own molecule was calculated."}, "sublimation": [{"change": "Zn(C11H22N2PS2)2, crystal → Zn(C11H22N2PS2)2, gas", "static_energy_kJ_per_mol": {"rev-vdW-DF2": 211.1, "r²SCAN-D4": 186.4, "r²SCAN+rVV10": 211.1, "PBE0-D4": 183.6, "range": "27.5 kJ/mol, 14% of their mean size"}, "enthalpy_at_298_K_kJ_per_mol_guessed_as_2RT_less": {"rev-vdW-DF2": 206.1, "r²SCAN-D4": 181.4, "r²SCAN+rVV10": 206.1, "PBE0-D4": 178.6, "range": "27.5 kJ/mol, 14% of their mean size"}}], "parts_of_the_first_static_energy_kJ_per_mol": {"parting_the_rigid_molecules_in_rev-vdW-DF2": 231.2, "their_relaxing_in_the_gas_in_rev-vdW-DF2": -20.1, "the_D4_term_of_r²SCAN-D4": 124.3, "the_D4_term_of_PBE0-D4": 200.9}, "in_rev-vdW-DF2": {"mean_bonds_Å": {"measured": {"Zn–S": 2.362}, "relaxed_crystal": {"Zn–S": 2.336}, "gas": {"Zn–S": 2.337}}, "crystal": {"density_g_per_cm3": 1.372, "short_contacts_between_molecules_Å": {"S···H": 2.65, "H···H": 2.1, "C···H": 2.72, "Zn···C": 4.18}, "space_group": "P2_1/c", "hall_symbol": "-P 2ybc", "cell_Å_and_degrees": [13.741, 15.159, 14.703, 90.0, 101.288, 90.0], "fractional_sites": "Zn 0.3089 0.5496 0.2078; S 0.3912 0.4536 0.1272; S 0.1732 0.6223 0.1167; S 0.4068 0.6665 0.2760; S 0.2507 0.4557 0.3136; P 0.5448 0.6217 0.2647; P 0.1171 0.5153 0.3061; N 0.5595 0.5574 0.1817; N 0.0471 0.5244 0.2042; N 0.5741 0.4293 0.1051; N 0.9813 0.5919 0.0675; C 0.5163 0.4855 0.1418; C 0.0620 0.5740 0.1338; C 0.5755 0.7668 0.1602; C 0.7283 0.6964 0.2557; C 0.6092 0.6308 0.4568; C 0.5496 0.4823 0.3876; C 0.9912 0.3724 0.3086; C 0.1053 0.4070 0.4599; C 0.0380 0.6803 0.3343; C 0.1750 0.6253 0.4641; C 0.5386 0.3502 0.0508; C 0.6822 0.4398 0.1178; C 0.8795 0.5724 0.0791; C 0.9816 0.6474 0.9856; C 0.6320 0.3133 0.0220; C 0.7172 0.3474 0.0974; C 0.8198 0.6475 0.0257; C 0.8712 0.6591 0.9428; C 0.6189 0.7197 0.2512; C 0.6035 0.5683 0.3744; C 0.0431 0.4463 0.3710; C 0.1338 0.6264 0.3594; H 0.6109 0.8318 0.1595; H 0.4948 0.7765 0.1516; H 0.5907 0.7286 0.1008; H 0.7354 0.6488 0.2008; H 0.7636 0.6679 0.3231; H 0.7693 0.7569 0.2448; H 0.5341 0.6497 0.4655; H 0.6509 0.6916 0.4493; H 0.6466 0.5974 0.5207; H 0.5867 0.4495 0.4522; H 0.5489 0.4361 0.3297; H 0.4722 0.4954 0.3935; H 0.0469 0.3292 0.2865; H 0.9426 0.3985 0.2461; H 0.9465 0.3316 0.3473; H 0.0568 0.3665 0.4947; H 0.1417 0.4570 0.5093; H 0.1636 0.3636 0.4429; H 0.9774 0.6513 0.3639; H 0.0514 0.7475 0.3622; H 0.0123 0.6853 0.2589; H 0.1933 0.6931 0.4889; H 0.2430 0.5852 0.4815; H 0.1200 0.5995 0.5027; H 0.5075 0.3031 0.0947; H 0.4802 0.3683 0.9912; H 0.6991 0.4888 0.0675; H 0.7125 0.4638 0.1883; H 0.8557 0.5078 0.0474; H 0.8773 0.5694 0.1534; H 0.0180 0.7110 0.0078; H 0.0237 0.6155 0.9379; H 0.6296 0.2409 0.0172; H 0.6388 0.3399 0.9537; H 0.7249 0.3061 0.1603; H 0.7887 0.3491 0.0743; H 0.8281 0.7077 0.0690; H 0.7403 0.6322 0.0053; H 0.8565 0.7232 0.9081; H 0.8466 0.6073 0.8905; H 0.6115 0.7638 0.3094; H 0.6793 0.5524 0.3640; H 0.9865 0.4918 0.3888; H 0.1901 0.6562 0.3243"}, "gas": {"Zn(C11H22N2PS2)2": {"search": "The learned potential OrbMol-v2 relaxed 40 shaken starts, with any groups turned, and no other isomer tried. DFT relaxed the shape that it has in the crystal's start, and the potential's lowest. They ended within 0.3 kJ/mol.", "ligand_atoms_at_bonding_distance": "Zn has 4 S", "dipole_D": 1.3, "structure_Å": "Zn -0.013 0.018 -0.071; S -1.260 1.797 0.720; S -1.131 -2.025 0.140; S 1.937 -0.329 1.185; S 0.392 0.485 -2.342; P 2.036 1.457 2.148; P 0.270 -1.451 -2.935; N 0.700 2.204 2.654; N -1.120 -2.239 -2.630; N -1.318 3.189 2.946; N -2.791 -3.270 -1.489; C -0.521 2.391 2.187; C -1.675 -2.498 -1.456; C 2.159 0.217 4.616; C 3.355 2.439 4.421; C 4.443 2.152 0.887; C 2.296 3.014 -0.141; C -0.899 -0.766 -5.344; C 1.630 -0.891 -5.340; C 1.726 -3.838 -2.915; C 3.018 -1.767 -2.179; C -0.825 3.854 4.159; C -2.734 3.477 2.689; C -3.311 -3.829 -2.745; C -3.624 -3.623 -0.334; C -1.957 4.821 4.518; C -3.207 4.091 4.010; C -4.388 -4.809 -2.274; C -4.903 -4.161 -0.983; C 2.974 1.140 3.703; C 3.025 2.663 1.159; C 0.334 -1.478 -4.774; C 1.657 -2.464 -2.236; H 2.745 -0.023 5.518; H 1.895 -0.722 4.111; H 1.229 0.715 4.930; H 2.452 3.017 4.672; H 4.019 3.077 3.821; H 3.879 2.202 5.361; H 4.408 1.211 0.316; H 5.015 1.972 1.810; H 4.995 2.894 0.289; H 2.846 3.812 -0.667; H 1.268 3.362 0.038; H 2.246 2.141 -0.810; H -1.828 -1.186 -4.935; H -0.912 -0.876 -6.440; H -0.871 0.308 -5.105; H 1.573 -0.868 -6.440; H 2.515 -1.481 -5.063; H 1.781 0.141 -4.986; H 2.106 -3.760 -3.946; H 2.418 -4.490 -2.357; H 0.742 -4.330 -2.942; H 3.470 -1.663 -3.177; H 3.707 -2.366 -1.561; H 2.940 -0.768 -1.727; H -0.648 3.108 4.956; H 0.136 4.351 3.958; H -2.837 4.188 1.848; H -3.267 2.558 2.410; H -3.730 -3.022 -3.373; H -2.497 -4.298 -3.319; H -3.125 -4.395 0.281; H -3.783 -2.744 0.305; H -1.988 5.049 5.592; H -1.828 5.770 3.971; H -3.488 3.290 4.714; H -4.077 4.749 3.878; H -3.933 -5.788 -2.048; H -5.171 -4.966 -3.029; H -5.444 -4.857 -0.327; H -5.579 -3.324 -1.225; H 3.885 0.608 3.376; H 3.064 3.562 1.802; H 0.268 -2.553 -5.024; H 1.299 -2.607 -1.198"}}}, "run_times": ["r²SCAN single point on a molecule, to choose its spin, in VASP (77 atoms): 113 s on 32 vCPUs (AMD EPYC).", "rev-vdW-DF2 relaxation of a crystal and its cell in VASP (308 atoms): 3,560 s on 32 vCPUs (AMD EPYC).", "single points on a crystal, up to r²SCAN+rVV10, in VASP (308 atoms): 1,348 s on 32 vCPUs (AMD EPYC).", "single points on a crystal, up to PBE0, in VASP (308 atoms): 8,583 s on 32 vCPUs (AMD EPYC).", "rev-vdW-DF2 single point on a molecule in its crystal's shape, in VASP (77 atoms): 271 s on 32 vCPUs (AMD EPYC).", "a search of a molecule's shapes, with the learned potential OrbMol-v2 (77 atoms): 288 s on 8 vCPUs (AMD EPYC).", "rev-vdW-DF2 relaxation of a molecule in VASP, 2 runs (77 atoms): 1,306 to 2,352 s each on 32 vCPUs (AMD EPYC).", "single points on a molecule, up to r²SCAN+rVV10, in VASP (77 atoms): 782 s on 32 vCPUs (AMD EPYC).", "single points on a molecule, up to PBE0, in VASP (77 atoms): 687 s on 32 vCPUs (AMD EPYC)."]}